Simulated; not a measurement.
{"formula": "TiCuGaSi", "space_group": "P4/nmm", "property": "optical response and colour of a metal", "method": {"name": "r²SCAN", "program": "dft", "known_error": "In our tests on 21 metals, its reflectance near 633 nm missed the measured one by 4 percentage points in the median, but by 19 to 28 in copper, TiN and AuAl₂, and in an earlier test by 38 in VN."}, "notes": ["The spectrum is that of independent particles, without local fields or spin–orbit coupling. The free electrons' damping isn't calculated, but taken as 0.1 eV. The transitions between bands are smeared by 0.1 eV, and their lifetimes, which would smooth peaks and dips, are left out.", "A reflectance is a flat surface's at normal incidence, and the colour is that of its mirror reflection in daylight. They and ε are means over polarisations. The film is free-standing and has that mean ε, and the sunlight is AM1.5G. The sphere is far smaller than the wavelength, and a value for a range is a mean over photon energy. The dip is the lowest clear local minimum from 390 to 750 nm, and its place is only rough.", "r²SCAN puts the filled d bands of Cu too high, so any transitions from them begin too low, in a true metal by some tenths of an eV.", "The lowest plasmon is taken as the first energy at which ε₁ rises through zero with an ε₂ under 2, or under 5 if that zero is sharp. The strongest peak of energy loss can lie far higher. Over 8 eV ε₁ often grazes zero, so the plasmon can be many eV wide, and another zero could have counted. Its energy hasn't been tested against measurement."], "structure": {"origin_choice": 2, "cell": {"a": 3.653, "c": 8.491}, "sites": [["Ti", "2c", 0.25, 0.25, 0.2479], ["Cu", "2a", 0.75, 0.25, 0], ["Ga", "2b", 0.75, 0.25, 0.5], ["Si", "2c", 0.25, 0.25, 0.8077]], "relaxed_in": "r²SCAN", "starting_structure": "a calculated one from the Alexandria database"}, "values": {"unscreened_plasma_energy_of_free_electrons_eV": 4.76, "least_unscreened_plasma_energy_over_polarisations_eV": 4.02, "polarisation_of_plasmon_and_onset": "across c", "lowest_plasmon_eV": 17.08, "interband_onset_eV": null, "reflectance_percent": {"450 nm": 52, "550 nm": 47, "633 nm": 46, "650 nm": 47}, "permittivity_at_633_nm": {"ε1": 4.3, "ε2": 16}, "dip_in_reflectance": {"wavelength_nm": 630, "reflectance_percent": 46}, "interband_ε2": {"0.5 eV": 54, "0.75 eV": 46, "1 eV": 29, "1.25 eV": 19, "1.5 eV": 18, "2 eV": 16, "3 eV": 15, "5 eV": 12}, "colour_CIELAB": {"L*": 75, "a*": 0, "b*": -3, "C*": 3}, "sunlight_absorbed_by_an_opaque_piece_percent": 43, "daylight_through_a_10_nm_film_percent": 25, "width_of_hyperbolic_range_eV": 0.0, "absorption_of_a_small_sphere_in_water_um2_per_um3": {"400 to 700 nm": 13, "700 to 1350 nm": 6.8}, "mean_interband_ε2_from_800_to_2500_nm": 31}, "ground_state": {"method": "r²SCAN", "program": "dft", "energy_above_hull_meV_per_atom": 80, "magnetic_order": "none"}, "notes_on_the_results": {"notes": ["The free electrons' plasma energy is 4.76 eV (5.1 across c and 4.0 along c). The plasmon is given for light polarised across c, where the crystal conducts best. That polarisation's ε₁ first rises through zero at 1.64 eV, but with an ε₂ of 16 that is too damped to count as a plasmon. The lowest zero that is sharp, or has little loss, is the plasmon at 17.08 eV.", "Up to 8 eV, the mean ε₂ of the transitions between bands has local peaks of 20 at 2.6 eV and 17 at 3.8 eV. For light polarised across c, the ε₂ of the transitions between bands is already over 1 at 0.3 eV, the lowest energy that is looked at, so no onset is given. A clear window, in which it stays under 1 just above the plasmon, is looked for only where the plasmon lies under 5 eV.", "At 633 nm, depending on the polarisation, it reflects 44% across c and 51% along c, a contrast of 6 points by the unrounded values.", "The absorption of a small sphere of it in water has no strong, clear peak between 0.5 and 5 eV, but rises to 44 μm² per μm³ by 5 eV. The sphere's plasmon needs ε₁ near −3.5 and a small ε₂.", "From 2.57 eV to 3.38 eV, ε₁ is negative for one polarisation and positive for another, and that is the widest of several such stretches. But to count as hyperbolic it has to be larger in size than ε₂ in both, and no such range is 0.05 eV wide. Within that stretch it comes nearest at 2.71 eV, where ε is 2.7 + 19i across c and −2.3 + 18i along c."]}, "run_times": {"this_property": ["r²SCAN single point with independent-particle optics (8 atoms, 576 k-points, 96 bands, k·p interpolation between the k-points): 84 s on 4 vCPUs (Intel Xeon)."]}}